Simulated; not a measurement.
{"formula": "TaIrSe4", "space_group": "Pmn2_1", "property": "Mössbauer parameters", "of": {"nucleus": "193Ir"}, "method": {"name": "r²SCAN+rVV10", "program": "dft", "known_error": "These runs use's own PAW data, which differ from the ground state's."}, "notes": ["Spin–orbit coupling is left out, which can move the gradients at and beside Ir and Ta. In our tests it moved some heavy elements' by next to nothing, and Bi's in Bi₂Se₃ by over half."], "caution": "The crystal's structure or ground state is in some doubt; see the notes after the results.", "values": {"sites": {"Ir1": {"isomer_shift_mm_per_s": -0.53, "quadrupole_splitting_mm_per_s": 1.59, "Vzz_1e21_V_per_m2": 10.1, "asymmetry": 0.42, "Vzz_axis": "at 72° to its shortest bond (to Se)"}, "Ir2": {"isomer_shift_mm_per_s": -0.52, "quadrupole_splitting_mm_per_s": 1.78, "Vzz_1e21_V_per_m2": 11.2, "asymmetry": 0.43, "Vzz_axis": "at 74° to its shortest bond (to Se)"}}, "mean_isomer_shift_mm_per_s": -0.52}, "structure": {"cell": {"a": 3.6, "b": 11.702, "c": 12.495}, "sites": [["Ir", "2a", 0, 0.0337, 0], ["Ir", "2a", 0, 0.2483, 0.4945], ["Ta", "2a", 0, 0.5509, 1.0028], ["Ta", "2a", 0, 0.7644, 0.4941], ["Se", "2a", 0, 0.062, 0.3943], ["Se", "2a", 0, 0.1839, 0.856], ["Se", "2a", 0, 0.3467, 0.1079], ["Se", "2a", 0, 0.3966, 0.6408], ["Se", "2a", 0, 0.5605, 0.3904], ["Se", "2a", 0, 0.6961, 0.8612], ["Se", "2a", 0, 0.8476, 0.0996], ["Se", "2a", 0, 0.9121, 0.6337]], "relaxed_in": "r²SCAN+rVV10", "starting_structure": "a guess, made by putting other elements into another crystal's structure, and relaxing or resizing it with learned potentials"}, "ground_state": {"method": "r²SCAN+rVV10", "program": "dft", "energy_above_hull_meV_per_atom": 0, "magnetic_order": "none"}, "notes_on_the_results": {"notes": ["The parameters are for atoms at rest. Velocities are for the γ ray of 73 keV. The splitting has the sign of eQVzz, for the ground level's tabulated quadrupole moment Q of +751 mb (Stone, IAEA, INDC(NDS)-0833, 2021). A site's number counts its element's sites in the structure's order.", "By Löwdin's projections in the DFT code, Ir1's d orbitals hold 7.85 electrons, and dxy + dx²−y² − (dxz + dyz)/2 − dz² is +0.10, with z along the axis of Vzz; Ir2's d orbitals hold 7.85 electrons, and dxy + dx²−y² − (dxz + dyz)/2 − dz² is +0.11, with z along the axis of Vzz. These counts move charge from anions to cations, so they compare only between sites with like neighbours, and to about 0.03 electron. A positive imbalance makes Vzz more positive, but uneven p orbitals, which aren't counted, often outweigh it.", "The isomer shift is against Ir metal, from the density at the nucleus by a straight line that is fitted to the measured shifts of 7 sites. So few sites make the known error itself unsure, and five of them are complex ions, which we calculated in salts of our own choice.", "The remaining notes are on the crystal's structure and ground state.", "The ground state's band edges weren't searched for again with spin–orbit coupling, so its gap with that may be too wide.", "In r²SCAN+rVV10, a gap as narrow as this crystal's is often half the real one, or less."]}, "run_times": {"this_property": ["r²SCAN+rVV10 single point with electric field gradients (24 atoms, 108 k-points): 2.3 min on 4 vCPUs (Intel Xeon).", "r²SCAN+rVV10 single point (24 atoms, 108 k-points): 62 s on 16 vCPUs (AMD EPYC).", "Together these used 26 vCPU-minutes."]}}